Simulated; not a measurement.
{"formula": "Ba5Ge3F", "space_group": "I4/mcm", "property": "orbital make-up of the electronic states", "method": {"name": "r²SCAN, with Löwdin's projections of the states", "program": "our DFT code", "known_error": "In our tests on 61 crystals, our DFT code and VASP agreed within 0.05 eV on a centre and 1 point on a share nine times in ten, but another choice of orbitals often changes a share by 10 to 60% of itself, and typically moves a centre by 0.1 eV, or by 0.3 for an early metal's d and 0.7 for a metal's p."}, "notes": ["Our DFT code projects the states on free atoms' orbitals, made orthogonal by Löwdin's method, and our own script averages over energy, so counts and shares are approximate.", "A shell's centre is the mean energy of the middle 80% of its filled states, over all its element's atoms, and its marks are the means around their 10% and 90% points. Its count includes its share of the bonds, so a formally empty shell has one too.", "What a shell has below the lowest energy that is counted, as in the 2s bands of N, O and F, is left out, so its count can be short.", "Energies are from the Fermi level, and states are counted down to −12 eV, or −17 for Ba 5p and Ge 4s. A shell may have gaps between its marks, so its centre is a mean and needn't be a level. Weight in a distant band can pull a mark far out, and the centre too.", "Densities of states are of both spins, and are converged to about 5%, except beside narrow peaks and in dips. Those at the Fermi level are averaged over about 0.1 eV, so beside a steep edge they take in its tail.", "The rest of the states lies in shells that aren't named, such as most elements' outer s, or in no orbital, as between the atoms. Most metals' empty p shells aren't projected on, so their neighbours' counts and shares take in part of that weight.", "The empty d shell of Ba is projected on for the shares, and not for the counts.", "The d shell of Ba is wide enough to take in part of the neighbours' states, so its weight at the Fermi level can be too high.", "These states are calculated without spin–orbit coupling, which would split Ba 5p."], "structure": {"cell": {"a": 8.528, "c": 16.585}, "sites": [["Ba", "4c", 0, 0, 0], ["Ba", "16l", 0.1708, 0.6708, 0.1498], ["Ge", "4a", 0, 0, 0.25], ["Ge", "8h", 0.395, 0.895, 0], ["F", "4b", 0, 0.5, 0.25]], "relaxed_in": "r²SCAN", "starting_structure": "a calculated one from the Alexandria database"}, "values": {"filled_shells": {"Ba 5p": {"electrons_per_atom": 6.0, "centre_eV": -13.85, "lower_mark_eV": -14.4, "upper_mark_eV": -13.5}, "Ge 4s": {"electrons_per_atom": 1.7, "centre_eV": -7.2, "lower_mark_eV": -8.7, "upper_mark_eV": -6.0}, "Ge 4p": {"electrons_per_atom": 3.9, "centre_eV": -0.97, "lower_mark_eV": -2.2, "upper_mark_eV": -0.2}, "F 2p": {"electrons_per_atom": 5.7, "centre_eV": -6.62, "lower_mark_eV": -6.7, "upper_mark_eV": -6.5}}, "states_at_the_fermi_level_per_eV_per_atom": 0.64, "mean_states_per_eV_per_atom_in_ranges_from_the_fermi_level": {"−1.5 to 0 eV": 0.81, "−0.3 to 0 eV": 1.04, "0 to 0.3 eV": 0.28, "0 to 1.5 eV": 0.4}, "shares_at_the_fermi_level_percent": {"Ge 4p": 60, "Ba 5d": 31, "Ge 4s": 1, "the rest": 8}, "states_at_the_fermi_level_per_eV_per_atom_of_its_element": {"Ba 5d": 0.36, "Ge 4s": 0.012, "Ge 4p": 1.16, "F 2p": 0.016}}, "ground_state": {"method": "r²SCAN", "program": "our DFT code", "energy_above_hull_meV_per_atom": 11, "magnetic_order": "none"}, "notes_on_the_results": {"notes": ["Within 1.5 eV of the Fermi level the density of states, per eV and atom and averaged over about 0.1 eV, is highest (1.23) at +1.40 eV. Unaveraged, it is under 0.002, as in a gap or a very light band, from about +0.63 to +0.88 eV."]}, "run_times": {"this_property": ["Our DFT code, r²SCAN single point with density of states, 2 runs (18 atoms, 5×5×5 k-mesh, 9×9×9 k-mesh for the density of states): 53 to 58 s each on 16 vCPUs (AMD EPYC).", "Of these, the runs added for the analysis of the shells (methods run: r²SCAN) used 15 vCPU-minutes.", "Of these, the runs added for the analysis of the Fermi level (methods run: r²SCAN) used 14 vCPU-minutes.", "A calculation may also rest on runs that weren't added for it."]}}